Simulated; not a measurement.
{"formula": "Ni2PdAl2", "space_group": "P4/mbm", "property": "electric field gradients and quadrupole couplings", "method": {"name": "r²SCAN", "program": "our DFT code", "known_error": "In our tests on 74 crystals, 83 quadrupole couplings of various elements lay typically 10% from the measured ones, and within 25% four times in five, though small ones can be far off."}, "notes": ["The gradients are for atoms at rest. Vzz is the tensor's principal value of largest size. A coupling is the size of eQVzz/h, for the isotope's tabulated quadrupole moment Q (Stone, IAEA, INDC(NDS)-0833, 2021).", "The gradient at Ni is less sure than the known error says. In our repeats of gradients over 0.3 × 10²¹ V/m² that passed our other checks, our DFT code's and VASP's sizes differed by over a quarter at 17 of 48 sites of Ni and 12 of 44 of Ir, against 4% of all others."], "caution": "Some of these results are doubtful; see the notes after them.", "structure": {"cell": {"a": 6.858, "c": 2.679}, "sites": [["Ni", "4g", 0.126, 0.626, 0], ["Pd", "2a", 0, 0, 0], ["Al", "4h", 0.329, 0.829, 0.5]], "relaxed_in": "r²SCAN", "starting_structure": "a calculated one from the Alexandria database"}, "values": {"sites": {"Ni": {"Vzz_1e21_V_per_m2": 2.59, "asymmetry": 0.66, "isotope": "61Ni", "quadrupole_coupling_size_MHz": 10.2, "highest_NQR_line_MHz": 5.43}, "Pd": {"Vzz_1e21_V_per_m2": null}, "Al": {"Vzz_1e21_V_per_m2": -2.07, "asymmetry": 0.98, "isotope": "27Al", "quadrupole_coupling_size_MHz": 7.35, "highest_NQR_line_MHz": 1.95}}}, "ground_state": {"method": "r²SCAN", "program": "our DFT code", "energy_above_hull_meV_per_atom": 102, "magnetic_order": "none"}, "notes_on_the_results": {"notes": ["In 10²¹ V/m², Vzz comes out as +0.35 (asymmetry 0.00) at Pd. That isn't given as a value, since it changes much with the k-points.", "By Löwdin's projections, Al's p orbital along the axis of Vzz holds 0.88 electrons, and the two across it 0.78 each on average. These counts move charge from anions to cations, so they compare only between sites with like neighbours, and to about 0.03 electron. In our tests an imbalance of under 0.2 electron followed the gradient poorly.", "At Ni, a coarser mesh of k-points may change the gradient by up to a quarter, or by 0.04 × 10²¹ V/m² where it is small.", "Where the asymmetry is near 1, Vzz's sign and axis say little."]}, "run_times": {"this_property": ["Our DFT code, r²SCAN single point with electric field gradients (10 atoms, 3,078 k-points): 25 s on 16 vCPUs (Intel Xeon).", "Our DFT code, r²SCAN single point with electric field gradients (10 atoms, 1,470 k-points): 51 s on 4 vCPUs (Intel Xeon).", "Our DFT code, r²SCAN single point (10 atoms, 650 k-points): 42 s on 4 vCPUs (Intel Xeon).", "Together these used 13 vCPU-minutes."]}}